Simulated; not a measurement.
{"formula": "TaSi2", "space_group": "P6_422", "property": "relaxed structure and ground state", "method": {"name": "SCAN", "program": "VASP 6.6.1", "in_general": "The crystal is relaxed with density functional theory in VASP, a plane-wave PAW code, using SCAN, a meta-GGA functional, with spin. DFT starts from a learned potential's guess (PET-MAD or PET-OMat) where that lies near the starting structure, and from the starting structure too where the guess goes far. A few collinear magnetic orders are tried wherever a moment survives, and the relaxation keeps the starting symmetry unless such an order lowers it. All this is at 0 K, for perfectly ordered crystals, without zero-point energy, spin–orbit coupling, a Hubbard U or long-range dispersion forces. VASP gives the energies, forces and stresses, and our own optimiser moves the atoms and the cell, with the stress corrected for the finite cutoff."}, "structure": {"cell": {"a": 4.765, "c": 6.527}, "sites": [["Ta", "3c", 0.5, 0, 0], ["Si", "6i", 0.1587, 0.3174, 0]], "relaxed_in": "SCAN", "starting_structure": "a measured one from the Crystallography Open Database", "before_relaxation": {"space_group": "P6_422", "cell": {"a": 4.784, "c": 6.57}, "sites": [["Ta", "3c", 0.5, 0, 0], ["Si", "6i", 0.159, 0.318, 0]]}}, "values": {"volume_Å3_per_atom": 14.26, "density_g_per_cm3": 9.2, "formation_energy_eV_per_atom": -0.413, "band_gap_eV": 0.0, "magnetic_order": "none"}, "measured": ["Measured at an unlisted temperature: a = 4.784 Å and c = 6.570 Å (Materials Research Society Symposia Proceedings 646 N4.3.1, 2001; COD 1532207). The relaxed volume is 1.4% smaller. In the measured cell, the relaxed fractional coordinates put every atom within 0.01 Å of its measured place."], "notes_on_the_results": {"notes": ["Relaxed TaSi₂: space group P6_422, 9 atoms in the primitive cell, 14.26 Å³ per atom, 9.20 g/cm³", "Neighbours: Ta has 10 Si (4 at 2.59, 4 at 2.72 and 2 at 2.82 Å) and 4 Ta at 3.23 Å. Si has 5 Si (2 at 2.54, 1 at 2.62 and 2 at 2.82 Å) and 5 Ta (2 at 2.59, 2 at 2.72 and 1 at 2.82 Å).", "Formation energy: −0.413 eV per atom, from bcc Ta (space group Im-3m) and Si (space group Fd-3m).", "Magnetism: no moments. No lower state came from starting with parallel spins.", "Band gap (SCAN): none, so it is a metal. The density of states at the Fermi level, averaged over about 0.1 eV, is 0.33 per eV per atom."]}, "run_times": {"this_calculation": ["VASP, SCAN single point, 4 runs (9 atoms): from 71 s (48 k-points, spin-polarised, light settings) to 11 min (486 k-points) on 4 vCPUs (AMD EPYC), summing to 19 min.", "The learned potential PET-OMat, finite-difference Hessian to precondition DFT's relaxation (9 atoms): 13 s on 4 vCPUs (AMD EPYC).", "VASP, SCAN relaxation (9 atoms, 245 k-points, 4 steps): 9.7 min on 4 vCPUs (AMD EPYC).", "VASP, SCAN single point with band energies (9 atoms, 384 k-points, bands at 100 k-points): 9.0 min on 4 vCPUs (AMD EPYC).", "Together these used 2.5 vCPU-hours."]}}